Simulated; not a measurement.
{"formula": "RbNp2F11", "space_group": "Ibam", "property": "effective masses", "method": {"name": "r²SCAN without spin–orbit coupling or phonons, as the bare bands' conductivity masses, averaged over each edge's carriers at 300 K", "program": "The DFT code and BoltzTraP2 26.3.1"}, "notes": ["A carrier's mass is the harmonic mean over directions.", "The distance to the next band is the least at one k-point, among the states within 0.1 eV of the edge.", "The moments are held in their order, which a real crystal may have lost at 300 K. Another order, even of nearly the same energy, can halve or double a heavy mass.", "Values are capped at 50 mₑ. A heavier mass is only rough, and the interpolation's noise can make it far too light.", "In reality an actinide's 5f bands are much changed by spin–orbit coupling and by correlation, which are left out, so the figures for any edge that is made of them are only a rough guide.", "Coordinates of k are in the reciprocal axes of the conventional cell.", "The remaining notes are on the crystal's structure and ground state.", "A partly filled 5f shell has several states in r²SCAN, and a calculation can end in one that is up to 0.1 eV per atom above the lowest, with another gap and another ranking of the magnetic orders.", "The ground state's moments on neptunium are the spins alone, without the orbital moments that spin–orbit coupling brings. The real moments on neptunium, and their order, may be quite different, or they may vanish.", "r²SCAN puts the filled 5f levels of neptunium too high and the empty ones too low, so the real gap may be much wider than r²SCAN's, as it was by 1.5 to 2 eV in our tests of three dioxides.", "With spin–orbit coupling a gap in r²SCAN is usually too narrow, so it needn't be nearer the real one than the gap without.", "r²SCAN can choose the wrong magnetic order, or give one to a crystal that really has none."], "caution": "Some of these results are doubtful; see the notes after them.", "structure": {"cell": {"a": 8.525, "b": 10.617, "c": 12.969}, "sites": [["Rb", "4a", 0, 0, 0.25], ["Np", "8j", 0.1441, 0.3192, 0], ["F", "4d", 0.5, 0, 0], ["F", "8j", 0.139, 0.7139, 0], ["F", "16k", 0.0867, 0.1964, 0.1151], ["F", "16k", 0.2514, 0.0754, 0.388]], "relaxed_in": "r²SCAN", "starting_structure": "a calculated one from the Alexandria database"}, "values": {"electron_mass_mₑ": "over 50", "electron_masses_by_direction_mₑ": {"along a": "over 50", "along c": "over 50", "along b": "over 50"}, "electron_density_of_states_mass_mₑ": 29, "effective_density_of_conduction_states_at_300_K_per_cm3": 3.8e+21, "conduction_bottom_at": "zone-boundary point k = (0, 0, 1)", "distance_to_the_next_conduction_band_of_its_spin_eV": 0.0, "hole_mass_mₑ": 19, "hole_masses_by_direction_mₑ": {"along a": 6.5, "along c": "over 50", "along b": "over 50"}, "hole_density_of_states_mass_mₑ": 15, "effective_density_of_valence_states_at_300_K_per_cm3": 1.5e+21, "valence_top_at": "Γ", "distance_to_the_next_valence_band_of_its_spin_eV": 0.0}, "ground_state": {"method": "r²SCAN", "program": "dft", "energy_above_hull_meV_per_atom": 3, "magnetic_order": "antiferromagnetic"}, "notes_on_the_results": {"notes": ["The conduction band comes within 0.02 eV of its bottom at Γ too.", "Electrons, whose edge lies at the zone-boundary point k = (0, 0, 1): 110 mₑ along a, 5500 along c and 7800 along b, with a harmonic mean of 310. Their band comes within 0.02 eV of that edge at Γ, where the gap counts as direct. Their density-of-states mass, with all bands and valleys, is 28.5 mₑ. At the edge's own wavevector, the next band of its spin lies 0.03 eV higher. Among the states within 0.1 eV of the edge, that vertical distance falls to zero.", "Holes, whose edge lies at Γ: 6.50 mₑ along a, over 1300 along c and over 1300 along b, with a harmonic mean of 19.3. Their density-of-states mass, with all bands and valleys, is 15.1 mₑ. At the edge's own wavevector, the next band of its spin lies 0.16 eV lower. Among the states within 0.1 eV of the edge, that vertical distance falls to zero.", "The gap of these bands, 1.31 eV, is well under HSE06's, 3.66, so their edges may be other states than the real ones, or have other shapes.", "The remaining notes are on the crystal's structure and ground state.", "The crystal's relaxation moved far from the starting structure."], "on_the_method": {"known_error": "We have no test on magnets or on bands as narrow as its electrons' and holes', whose masses depend strongly on the functional, and whose real carriers often hop as small polarons."}}, "run_times": {"this_property": ["r²SCAN single point with band energies, 5 runs (28 atoms, 72 k-points, spin-polarised): from 2.8 min (bands at 1 k-point) to 15 min (bands at 320 k-points) on 16 vCPUs (Intel Xeon), summing to 48 min.", "BoltzTraP2, band interpolation and Boltzmann transport (28 atoms, 20 bands, 53 irreducible k-points): 6 s on 4 vCPUs (Intel Xeon).", "Together these used 13 vCPU-hours."]}}